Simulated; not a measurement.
{"formula": "La2YMgCo", "space_group": "P4/mmm", "property": "electric field gradients and quadrupole couplings", "method": {"name": "r²SCAN", "program": "dft", "known_error": "In our tests on 74 crystals, 83 quadrupole couplings of various elements lay typically 10% from the measured ones, and within 25% four times in five, though small ones can be far off."}, "notes": ["The gradients are for atoms at rest. Vzz is the tensor's principal value of largest size. A coupling is the size of eQVzz/h, for the isotope's tabulated quadrupole moment Q (Stone, IAEA, INDC(NDS)-0833, 2021).", "The remaining notes are on the crystal's structure and ground state.", "r²SCAN puts the magnetic metals Cr, Fe and Co too low in energy beside many of their compounds, so one that has been made can seem unstable, most of all where that element is among its competing phases."], "caution": "Some of these results are doubtful; see the notes after them.", "values": {"sites": {"La": {"Vzz_1e21_V_per_m2": 17.0, "asymmetry": 0.75, "isotope": "139La", "quadrupole_coupling_size_MHz": 84.9, "highest_NQR_line_MHz": 17.1}, "Y": {"Vzz_1e21_V_per_m2": -13.1, "asymmetry": 0.0}, "Mg": {"Vzz_1e21_V_per_m2": -0.18, "asymmetry": 0.0, "isotope": "25Mg", "quadrupole_coupling_size_MHz": 0.879, "highest_NQR_line_MHz": 0.264}, "Co": {"Vzz_1e21_V_per_m2": -10.2, "asymmetry": 0.0, "Vzz_axis": "along c (towards a neighbouring Y)", "isotope": "59Co", "quadrupole_coupling_size_MHz": 104, "highest_NQR_line_MHz": 22.2}}}, "structure": {"cell": {"a": 5.191, "c": 5.597}, "sites": [["La", "2e", 0, 0.5, 0.5], ["Y", "1a", 0, 0, 0], ["Mg", "1c", 0.5, 0.5, 0], ["Co", "1b", 0, 0, 0.5]], "relaxed_in": "r²SCAN", "starting_structure": "a calculated one from the Alexandria database"}, "ground_state": {"method": "r²SCAN", "program": "dft", "energy_above_hull_meV_per_atom": 81, "magnetic_order": "none"}, "notes_on_the_results": {"notes": ["By Löwdin's projections, Co's d orbitals hold 8.00 electrons, and dxy + dx²−y² − (dxz + dyz)/2 − dz² is −0.05, with z along the axis of Vzz. These counts move charge from anions to cations, so they compare only between sites with like neighbours, and to about 0.03 electron. A positive imbalance makes Vzz more positive, but uneven p orbitals, which aren't counted, often outweigh it.", "At La, Y and Mg, a coarser mesh of k-points may change the gradient by up to a quarter, or by 0.04 × 10²¹ V/m² where it is small."]}, "run_times": {"this_property": ["r²SCAN single point with electric field gradients, 2 runs (5 atoms): 20 s (1,152 k-points) and 35 s (2,592 k-points) on 4 vCPUs (AMD EPYC).", "r²SCAN single point (5 atoms, 588 k-points): 14 s on 4 vCPUs (AMD EPYC).", "Together these used 4.6 vCPU-minutes."]}}